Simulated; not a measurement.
{"formula": "CdIn2I2Br2", "space_group": "C2/m", "property": "band gap", "method": {"name": "HSE06, without phonons or spin–orbit coupling, but for the values that name the coupling", "program": "dft", "known_error": "In our tests on 31 oxides and halides of Zn, Cd, Ga, In, Ge, Sn or Sb, HSE06's gap was nearly always narrower than the measured one, by 0.55 eV on average."}, "notes": ["HSE06's band edges were sought on its k-mesh, at points where the ground state's bands lie at or near their edges, and where its own levels pointed to a narrower gap. So a place that symmetry doesn't fix is usually taken from those bands, and is only rough.", "The change that spin–orbit coupling makes to the gap is from HSE06 made self-consistent with it.", "Coordinates of k are in the reciprocal axes of the conventional cell."], "structure": {"cell": {"a": 15.283, "b": 4.302, "c": 8.701, "beta": 120.97}, "sites": [["Cd", "2a", 0, 0, 0], ["In", "4i", 0.13, 0, 0.5561], ["I", "4i", 0.4496, 0, 0.1816], ["Br", "4i", 0.202, 0, 0.2826]], "relaxed_in": "r²SCAN+rVV10", "starting_structure": "a calculated one from the Alexandria database"}, "values": {"band_gap_eV": 2.26, "gap_type": "indirect", "valence_top_at": "near k = (0.8, 0, −0.07)", "conduction_bottom_at": "near k = (0, 0.31, 0)", "least_direct_gap_eV": 2.38, "least_direct_gap_at": "near k = (0, 0.31, 0)", "band_gap_with_spin_orbit_eV": 2.22, "least_direct_gap_with_spin_orbit_eV": 2.37}, "ground_state": {"method": "r²SCAN+rVV10", "program": "dft", "energy_above_hull_meV_per_atom": 46, "band_gap_eV": 1.88, "band_gap_with_spin_orbit_eV": 1.85, "magnetic_order": "none"}, "run_times": {"this_property": ["HSE06 single point with band energies, 2 runs (7 atoms): 11 s (54 k-points, bands at 10 k-points) and 13 s (24 k-points, bands at 2 k-points) on 16 vCPUs.", "HSE06+SOC single point with band energies (7 atoms, 24 k-points, bands at 2 k-points): 2.0 min on 16 vCPUs (Intel Xeon).", "Together these used 38 vCPU-minutes."]}}